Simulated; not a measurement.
{"formula": "Ba2MgC6O6N6", "space_group": "R-3", "property": "electric field gradients and quadrupole couplings", "method": {"name": "r²SCAN", "program": "dft", "known_error": "In our tests on 74 crystals, 83 quadrupole couplings of various elements lay typically 10% from the measured ones, and within 25% four times in five, though small ones can be far off."}, "notes": ["The gradients are for atoms at rest. Vzz is the tensor's principal value of largest size. A coupling is the size of eQVzz/h, for the isotope's tabulated quadrupole moment Q (Stone, IAEA, INDC(NDS)-0833, 2021).", "The remaining notes are on the crystal's structure and ground state.", "The gap in r²SCAN is typically 20 to 30% too narrow, by our tests."], "caution": "Some of these results are doubtful; see the notes after them.", "values": {"sites": {"Ba": {"Vzz_1e21_V_per_m2": 11.2, "asymmetry": 0.0, "isotope": "137Ba", "quadrupole_coupling_size_MHz": 64.0, "highest_NQR_line_MHz": 32.0}, "Mg": {"Vzz_1e21_V_per_m2": -0.49, "asymmetry": 0.0, "isotope": "25Mg", "quadrupole_coupling_size_MHz": 2.35, "highest_NQR_line_MHz": 0.705}, "C": {"Vzz_1e21_V_per_m2": 3.05, "asymmetry": 0.17}, "O": {"Vzz_1e21_V_per_m2": 12.4, "asymmetry": 0.95, "isotope": "17O", "quadrupole_coupling_size_MHz": 7.68, "highest_NQR_line_MHz": 2.05}, "N": {"Vzz_1e21_V_per_m2": -5.78, "asymmetry": 0.8, "Vzz_axis": "at right angles to c", "isotope": "14N", "quadrupole_coupling_size_MHz": 2.85, "highest_NQR_line_MHz": 2.71}}}, "structure": {"cell": {"a": 6.986, "c": 16.979}, "sites": [["Ba", "6c", 0, 0, 0.2159], ["Mg", "3a", 0, 0, 0], ["C", "18f", 0.0583, 0.2121, 0.5897], ["O", "18f", 0.0265, 0.7771, 0.0778], ["N", "18f", 0.0595, 0.219, 0.4101]], "relaxed_in": "r²SCAN", "starting_structure": "a measured one from the Crystallography Open Database"}, "ground_state": {"method": "r²SCAN", "program": "dft", "energy_above_hull_meV_per_atom": 2, "magnetic_order": "none"}, "notes_on_the_results": {"notes": ["By Löwdin's projections, N's p orbital along the axis of Vzz holds 1.54 electrons, and the two across it 1.25 each on average. These counts move charge from anions to cations, so they compare only between sites with like neighbours, and to about 0.03 electron. They can explain a change of tens of percent in a gradient, but no smaller one.", "Where the asymmetry is near 1, Vzz's sign and axis say little."]}, "run_times": {"this_property": ["r²SCAN single point with electric field gradients (21 atoms, 162 k-points): 10 s on 16 vCPUs (Intel Xeon).", "r²SCAN single point (21 atoms, 162 k-points): 7 s on 16 vCPUs (Intel Xeon).", "Together these used 4.5 vCPU-minutes."]}}